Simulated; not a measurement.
{"formula": "ZrTe4", "space_group": "P4/mcc", "property": "electric field gradients and quadrupole couplings", "method": {"name": "r²SCAN+rVV10", "program": "dft", "known_error": "In our tests on 74 crystals, 83 quadrupole couplings of various elements lay typically 10% from the measured ones, and within 25% four times in five, though small ones can be far off."}, "notes": ["The gradients are for atoms at rest. Vzz is the tensor's principal value of largest size. A coupling is the size of eQVzz/h, for the isotope's tabulated quadrupole moment Q (Stone, IAEA, INDC(NDS)-0833, 2021).", "Spin–orbit coupling is left out, which can move the gradients at and beside Te. In our tests it moved some heavy elements' by next to nothing, and Bi's in Bi₂Se₃ by over half."], "caution": "Some of these results are doubtful; see the notes after them.", "values": {"sites": {"Zr": {"Vzz_1e21_V_per_m2": 1.34, "asymmetry": 0.0, "Vzz_axis": "along c", "isotope": "91Zr", "quadrupole_coupling_size_MHz": 5.7, "highest_NQR_line_MHz": 1.71}, "Te": {"Vzz_1e21_V_per_m2": 52.4, "asymmetry": 0.32}}}, "structure": {"cell": {"a": 6.582, "c": 7.273}, "sites": [["Zr", "2a", 0, 0, 0.25], ["Te", "8m", 0.141, 0.3336, 0]], "relaxed_in": "r²SCAN+rVV10", "starting_structure": "a calculated one, made by putting other elements into a structure from the Materials Project or the Crystallography Open Database and relaxing it with the learned potential PET-OMat"}, "ground_state": {"method": "r²SCAN+rVV10", "program": "dft", "energy_above_hull_meV_per_atom": 19, "magnetic_order": "none"}, "notes_on_the_results": {"notes": ["At Te, a coarser mesh of k-points may change the gradient by up to a quarter, or by 0.04 × 10²¹ V/m² where it is small."]}, "run_times": {"this_property": ["r²SCAN+rVV10 single point with electric field gradients, 2 runs (10 atoms): 11 s (588 k-points) and 17 s (1,296 k-points) on 16 vCPUs (AMD EPYC)."]}}